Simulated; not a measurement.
{"formula": "Ni2Pd3Cu", "space_group": "P4/mmm", "property": "orbital make-up of the electronic states", "method": {"name": "r²SCAN, with Löwdin's projections of the states", "program": "our DFT code", "known_error": "In our tests on 61 crystals, our DFT code and VASP agreed within 0.05 eV on a centre and 1 point on a share nine times in ten, but another choice of orbitals often changes a share by 10 to 60% of itself, and typically moves a centre by 0.1 eV, or by 0.3 for an early metal's d and 0.7 for a metal's p."}, "notes": ["Our DFT code projects the states on free atoms' orbitals, made orthogonal by Löwdin's method, and our own script averages over energy, so counts and shares are approximate.", "A shell's centre is the mean energy of the middle 80% of its filled states, over all its element's atoms, and its marks are the means around their 10% and 90% points. Its count includes its share of the bonds, so a formally empty shell has one too.", "Energies are from the Fermi level, and states are counted down to −12 eV. A shell may have gaps between its marks, so its centre is a mean and needn't be a level. Weight in a distant band can pull a mark far out, and the centre too.", "Densities of states are of both spins, and are converged to about 5%, except beside narrow peaks and in dips. Those at the Fermi level are averaged over about 0.1 eV, so beside a steep edge they take in its tail.", "The rest of the states lies in shells that aren't named, such as most elements' outer s, or in no orbital, as between the atoms. Most metals' empty p shells aren't projected on, so their neighbours' counts and shares take in part of that weight.", "The remaining notes are on the crystal's structure and ground state.", "r²SCAN can give a metal moments that are too large, or that the real one lacks, and can choose the wrong order."], "caution": "The crystal's structure or ground state is in some doubt; see the notes after the results.", "structure": {"cell": {"a": 2.723, "c": 10.551}, "sites": [["Ni", "2g", 0, 0, 0.1666], ["Pd", "1c", 0.5, 0.5, 0], ["Pd", "2h", 0.5, 0.5, 0.3304], ["Cu", "1b", 0, 0, 0.5]], "relaxed_in": "r²SCAN", "starting_structure": "a calculated one from the Alexandria database"}, "values": {"filled_shells": {"Ni 3d": {"electrons_per_atom": 8.7, "centre_eV": -2.01, "lower_mark_eV": -4.1, "upper_mark_eV": -0.5}, "Pd 4d": {"electrons_per_atom": 9.4, "centre_eV": -3.1, "lower_mark_eV": -5.1, "upper_mark_eV": -0.9}, "Cu 3d": {"electrons_per_atom": 9.8, "centre_eV": -2.29, "lower_mark_eV": -4.0, "upper_mark_eV": -1.0}}, "states_at_the_fermi_level_per_eV_per_atom": 1.15, "mean_states_per_eV_per_atom_in_ranges_from_the_fermi_level": {"−1.5 to 0 eV": 1.75, "−0.3 to 0 eV": 0.95, "0 to 0.3 eV": 0.96, "0 to 1.5 eV": 0.49}, "shares_at_the_fermi_level_percent": {"Ni 3d": 58, "Pd 4d": 28, "Cu 3d": 4, "the rest": 10}, "states_at_the_fermi_level_per_eV_per_atom_of_its_element": {"Ni 3d": 1.99, "Pd 4d": 0.65, "Cu 3d": 0.24}}, "ground_state": {"method": "r²SCAN", "program": "our DFT code", "energy_above_hull_meV_per_atom": 43, "magnetic_order": "ferromagnetic", "kind_of_order_is_decided_in_this_method": false}, "notes_on_the_results": {"notes": ["Within 1.5 eV of the Fermi level the density of states, per eV and atom and averaged over about 0.1 eV, is highest (2.83) at −1.25 eV. Within 1.5 eV of the Fermi level it is lowest (0.22) at the upper end of that range.", "The remaining notes are on the crystal's structure and ground state.", "The magnetic order is undecided, since the lowest states are too close to rank with confidence."]}, "run_times": {"this_property": ["Our DFT code, r²SCAN single point with density of states (6 atoms, 676 k-points, 4,032-point k-mesh for the density of states, spin-polarised): 30 s on 16 vCPUs (AMD EPYC)."]}}